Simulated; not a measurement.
{"material": "amorphous SiO₂/largely crystalline HfO₂ with an oxide layer of 75% Rb and 25% Nb", "family": "dipole layers between amorphous silica and largely crystalline hafnia", "design": {"dopant": "Nb", "codopant": "Rb", "share": 75}, "added_cations_1e14_per_cm2": {"Nb": 1.81, "Rb": 5.44}, "method": "Learned potentials made this structure. NEP89 quenched the two films, and PET-MAD relaxed them, and then, with every mass set to 25 u, melted the middle of the stack at 5000 K, held it at 3200 K for 4.5 ps, cooled it to 1400 K in 9 ps and then to 100 K, and relaxed it. r²SCAN at 500 eV (PAW, Γ point, dipole correction) then relaxed it for up to 12 steps, towards 0.12 eV/Å. Atoms tagged 0 stayed where the potentials put them, and those tagged 2 moved as one body. The undoped stacks' and crystalline oxides' values were calculated beforehand in the DFT code, with the same PAW files. A threshold shift is the vacuum step of a blank, which is the same stack with a layer of HfO₂, less this stack's.", "check_against_measurements": "This method missed its check: for six elements, differences between mean shifts were 0.32 V off, where 0.25 was allowed and predicting no change gives 0.44. That supports a large change's direction, and not its size. The other quantities are unchecked. No measured shift was compared for Nb. No measured shift was compared for Rb.", "limits": "There is no silicon channel, gate metal or fixed charge, and the layer was put at the interface by hand. The potentials have no explicit long-range electrostatics. PET-MAD's energies favour large dipoles more than r²SCAN's do, so it probably exaggerates differences between layers. The slab's free faces can set its gap. The melt's height is fixed by an assumed volume for each oxide, which the added thickness mostly repeats.", "note": "This is one small glass. Its step scatters from glass to glass by 0.6 to 1.2 V, depending on the layer, so only the mean of many is a prediction. A state's shares are as the DFT code divides it among the atoms, and another division would give other shares.", "zero_of_the_shifts": "The blank only adds HfO₂ to HfO₂, which should shift nothing, yet its vacuum step lies 0.26 ± 0.05 V from that of the stack with no layer, for an unknown cause. So the zero of these shifts is unsure by about that much, and those from the blank were mostly more negative than the measured ones.", "threshold_shift_of_all_cells_V": {"mean": -1.664, "standard_error": 0.115, "cells": 126, "mean_from_the_stack_with_no_layer": -1.396}, "r2SCAN": {"vacuum_step_hafnia_less_silica_eV": 1.151, "slab_gap_eV": 2.489, "highest_filled_state_shares": {"Si": 0.0, "O": 0.92, "Hf": 0.05, "Rb": 0.03, "Nb": 0.0}, "lowest_empty_state_shares": {"Si": 0.29, "O": 0.65, "Hf": 0.0, "Rb": 0.06, "Nb": 0.0}, "threshold_shift_V": -2.752, "largest_force_left_eV_per_angstrom": 0.04, "dopants": {"Nb": {"effective_coordination_number": 5.04, "oxygen_bond_angstrom": 1.958, "share_of_its_oxygens_on_Si": 0.45, "share_of_its_oxygens_on_Hf": 0.45}, "Rb": {"effective_coordination_number": 4.77, "oxygen_bond_angstrom": 2.833, "share_of_its_oxygens_on_Si": 0.42, "share_of_its_oxygens_on_Hf": 0.62}}, "Si_O_Si_bridges": 44, "oxygens_on_one_Si": 8, "O_O_bonds": 0}, "structure_from_the_learned_potentials": {"cell_angstrom": [10.5, 10.5, 30.0], "elements": "Si Si Si Si O Si O O O O O O O O Si O Si O O O O Si Si O Si O Si Si O Si O Si O O Si O O Si Si O Si O O O Si O Si O O O O O O O O Si O O O Si O O O O O O Si O O O Si O O O O Hf Hf Hf O O Hf O Hf O Hf O O Hf O O Hf Hf O O Hf Hf O O Hf Hf O O O O Hf O O Hf O Hf O O Hf O O O O O O O Hf O O O O Hf Hf O O O O O Hf Hf O O O O O O O O Hf Hf O O Rb Rb Nb O Rb Rb O O O O O Rb Rb Nb", "tags": "1011010101001010100110011001000000101001000111001101111100101101010111101222222221111221111221211111112211122121212122121112112122111222121222221111111111111111", "positions_angstrom": [[4.234, 10.338, 12.604], [0.029, 0.477, 6.478], [3.288, 2.386, 11.803], [1.257, 1.049, 10.021], [0.359, 4.674, 5.839], [8.925, 1.64, 10.612], [9.82, 3.483, 7.861], [8.575, 1.502, 12.17], [0.684, 6.24, 8.048], [5.451, 9.752, 13.37], [0.181, 1.954, 5.826], [3.672, 9.9, 8.13], [0.015, 7.361, 10.263], [10.15, 7.222, 5.85], [4.345, 4.099, 9.673], [7.643, 7.976, 5.928], [10.361, 6.002, 9.395], [6.54, 6.491, 7.726], [8.519, 3.264, 5.558], [4.341, 10.022, 10.918], [0.748, 8.716, 12.194], [5.299, 6.483, 8.738], [2.772, 0.63, 7.528], [2.302, 3.689, 12.157], [9.411, 1.138, 13.574], [7.267, 3.893, 7.78], [9.726, 9.904, 8.999], [1.902, 4.89, 11.114], [4.418, 3.445, 8.229], [9.18, 8.419, 6.354], [9.658, 9.838, 5.678], [4.358, 3.107, 6.659], [4.987, 6.878, 5.647], [2.139, 1.494, 8.757], [9.329, 6.06, 16.935], [1.559, 10.446, 6.686], [2.799, 9.823, 13.211], [0.732, 6.16, 6.418], [6.57, 6.749, 6.137], [5.112, 7.975, 9.416], [3.713, 6.039, 6.31], [9.44, 8.628, 7.973], [3.912, 6.239, 7.914], [4.448, 2.966, 10.813], [3.922, 9.101, 9.628], [1.904, 6.362, 11.818], [8.556, 4.02, 8.735], [9.779, 0.637, 7.922], [4.102, 1.515, 12.886], [0.745, 9.201, 14.773], [2.232, 6.563, 5.917], [10.489, 1.959, 10.366], [5.459, 5.293, 9.832], [0.438, 0.7, 13.115], [8.238, 2.983, 9.975], [1.193, 9.763, 13.363], [7.074, 5.351, 5.487], [8.817, 5.601, 9.058], [7.767, 2.96, 16.872], [9.993, 3.36, 6.249], [0.413, 4.82, 10.417], [2.296, 1.254, 11.211], [3.708, 4.437, 5.962], [0.663, 10.022, 9.769], [3.584, 1.677, 6.57], [9.619, 4.897, 15.837], [7.146, 3.866, 6.155], [2.904, 4.803, 9.875], [2.587, 8.277, 10.127], [8.614, 0.08, 10.024], [1.39, 7.764, 11.086], [5.812, 2.971, 5.925], [0.736, 2.771, 20.444], [0.711, 6.639, 24.46], [7.714, 6.638, 24.453], [4.214, 0.02, 22.982], [5.963, 2.684, 24.083], [7.713, 0.021, 22.984], [5.963, 4.155, 22.69], [9.465, 6.683, 22.497], [9.462, 2.684, 24.09], [7.559, 2.837, 20.35], [4.078, 9.463, 18.957], [5.892, 0.235, 18.844], [0.641, 9.462, 19.37], [5.964, 6.682, 22.497], [9.464, 4.155, 22.699], [4.151, 4.138, 19.329], [4.2, 2.785, 20.802], [4.168, 5.478, 20.904], [7.726, 9.764, 19.013], [7.714, 5.269, 22.98], [7.709, 3.832, 24.51], [0.714, 5.403, 20.736], [0.714, 5.271, 22.986], [7.37, 4.001, 18.584], [4.195, 0.26, 20.847], [4.238, 7.934, 20.389], [0.926, 4.124, 18.878], [2.47, 1.587, 20.401], [0.385, 9.352, 17.332], [5.723, 5.397, 18.846], [2.46, 1.435, 22.5], [2.462, 9.408, 22.699], [9.398, 1.867, 20.377], [2.403, 0.224, 18.93], [7.911, 5.744, 17.625], [0.711, 0.022, 22.986], [5.965, 1.432, 22.5], [5.904, 6.721, 20.348], [2.459, 6.686, 22.502], [9.422, 3.43, 18.778], [4.213, 5.27, 22.981], [0.726, 7.94, 20.78], [4.215, 6.636, 24.456], [9.954, 1.026, 16.313], [9.462, 9.406, 22.694], [4.214, 3.829, 24.508], [2.281, 8.251, 18.892], [5.964, 9.404, 22.693], [5.864, 1.583, 20.355], [7.648, 0.294, 20.85], [7.8, 5.787, 20.722], [0.713, 1.389, 24.461], [10.36, 6.022, 18.265], [9.645, 6.679, 20.304], [2.463, 2.683, 24.086], [9.492, 0.479, 19.007], [7.712, 9.08, 24.51], [0.71, 9.081, 24.511], [0.747, 0.285, 20.923], [7.97, 9.672, 16.973], [2.466, 6.868, 20.339], [2.462, 7.934, 24.087], [4.214, 9.078, 24.51], [0.713, 3.832, 24.513], [9.23, 8.406, 19.404], [7.713, 1.389, 24.46], [4.264, 9.198, 17.096], [4.212, 1.387, 24.455], [2.463, 4.156, 22.697], [9.462, 1.435, 22.503], [5.964, 7.932, 24.083], [9.462, 7.933, 24.083], [9.422, 2.566, 14.346], [0.804, 3.335, 16.984], [2.165, 7.325, 16.381], [2.334, 0.985, 16.345], [9.593, 2.846, 16.356], [2.628, 2.913, 18.779], [6.175, 7.476, 16.387], [9.496, 4.977, 13.198], [8.752, 10.349, 14.284], [9.345, 7.477, 16.095], [2.587, 5.463, 18.814], [5.628, 2.884, 18.639], [6.54, 8.17, 19.214], [6.03, 0.78, 15.816], [7.432, 8.914, 11.964], [9.608, 9.482, 16.053]]}, "structure_after_r2SCAN": {"cell_angstrom": [10.5, 10.5, 30.0], "elements": "Si Si Si Si O Si O O O O O O O O Si O Si O O O O Si Si O Si O Si Si O Si O Si O O Si O O Si Si O Si O O O Si O Si O O O O O O O O Si O O O Si O O O O O O Si O O O Si O O O O Hf Hf Hf O O Hf O Hf O Hf O O Hf O O Hf Hf O O Hf Hf O O Hf Hf O O O O Hf O O Hf O Hf O O Hf O O O O O O O Hf O O O O Hf Hf O O O O O Hf Hf O O O O O O O O Hf Hf O O Rb Rb Nb O Rb Rb O O O O O Rb Rb Nb", "tags": "1011010101001010100110011001000000101001000111001101111100101101010111101222222221111221111221211111112211122121212122121112112122111222121222221111111111111111", "positions_angstrom": [[4.303, 10.33, 12.576], [0.029, 0.477, 6.478], [3.303, 2.366, 11.806], [1.264, 1.038, 10.027], [0.359, 4.674, 5.839], [8.954, 1.637, 10.661], [9.82, 3.483, 7.861], [8.685, 1.487, 12.229], [0.684, 6.24, 8.048], [5.553, 9.76, 13.29], [0.181, 1.954, 5.826], [3.672, 9.9, 8.13], [0.034, 7.364, 10.253], [10.15, 7.222, 5.85], [4.345, 4.09, 9.678], [7.643, 7.976, 5.928], [10.366, 5.999, 9.407], [6.54, 6.491, 7.726], [8.519, 3.264, 5.558], [4.355, 10.048, 10.876], [0.784, 8.726, 12.18], [5.299, 6.483, 8.738], [2.772, 0.63, 7.528], [2.329, 3.684, 12.149], [9.536, 1.142, 13.664], [7.267, 3.893, 7.78], [9.726, 9.904, 8.999], [1.908, 4.875, 11.11], [4.418, 3.445, 8.229], [9.18, 8.419, 6.354], [9.658, 9.838, 5.678], [4.358, 3.107, 6.659], [4.987, 6.878, 5.647], [2.139, 1.494, 8.757], [9.539, 5.991, 17.023], [1.559, 10.446, 6.686], [2.881, 9.77, 13.154], [0.732, 6.16, 6.418], [6.57, 6.749, 6.137], [5.116, 7.974, 9.391], [3.713, 6.039, 6.31], [9.44, 8.628, 7.973], [3.912, 6.239, 7.914], [4.457, 2.957, 10.806], [3.934, 9.102, 9.628], [1.928, 6.353, 11.795], [8.556, 4.02, 8.735], [9.779, 0.637, 7.922], [4.127, 1.5, 12.871], [0.875, 9.107, 14.774], [2.232, 6.563, 5.917], [10.507, 1.959, 10.353], [5.458, 5.283, 9.818], [0.552, 0.682, 13.16], [8.256, 2.966, 9.972], [1.281, 9.732, 13.383], [7.074, 5.351, 5.487], [8.817, 5.601, 9.058], [7.931, 2.893, 16.927], [9.993, 3.36, 6.249], [0.422, 4.812, 10.406], [2.313, 1.248, 11.197], [3.708, 4.437, 5.962], [0.68, 10.017, 9.737], [3.584, 1.677, 6.57], [9.826, 4.804, 15.939], [7.146, 3.866, 6.155], [2.902, 4.788, 9.863], [2.606, 8.26, 10.11], [8.636, 0.081, 10.037], [1.413, 7.763, 11.084], [5.812, 2.971, 5.925], [0.926, 2.668, 20.483], [0.916, 6.52, 24.53], [7.92, 6.52, 24.523], [4.42, -0.099, 23.052], [6.169, 2.566, 24.153], [7.919, -0.097, 23.054], [6.169, 4.036, 22.76], [9.671, 6.565, 22.567], [9.668, 2.565, 24.16], [7.801, 2.721, 20.393], [4.283, 9.354, 19.055], [6.111, 0.136, 18.914], [0.843, 9.346, 19.446], [6.17, 6.564, 22.567], [9.67, 4.036, 22.769], [4.357, 4.025, 19.41], [4.408, 2.67, 20.879], [4.375, 5.363, 20.971], [7.93, 9.65, 19.096], [7.92, 5.151, 23.05], [7.915, 3.713, 24.58], [0.916, 5.294, 20.791], [0.919, 5.153, 23.056], [7.572, 3.907, 18.658], [4.406, 0.146, 20.9], [4.44, 7.808, 20.449], [1.145, 4.021, 18.933], [2.672, 1.481, 20.476], [0.591, 9.273, 17.382], [5.915, 5.301, 18.9], [2.666, 1.316, 22.57], [2.668, 9.289, 22.769], [9.618, 1.724, 20.455], [2.602, 0.115, 19.01], [8.125, 5.658, 17.711], [0.917, -0.097, 23.056], [6.171, 1.313, 22.57], [6.11, 6.6, 20.424], [2.665, 6.567, 22.572], [9.645, 3.288, 18.723], [4.419, 5.152, 23.051], [0.93, 7.834, 20.853], [4.421, 6.518, 24.526], [10.179, 0.951, 16.325], [9.668, 9.288, 22.764], [4.42, 3.711, 24.578], [2.482, 8.145, 18.973], [6.17, 9.285, 22.763], [6.08, 1.478, 20.431], [7.866, 0.175, 20.914], [8.007, 5.659, 20.769], [0.918, 1.271, 24.531], [10.583, 5.937, 18.33], [9.85, 6.578, 20.395], [2.669, 2.565, 24.156], [9.695, 0.37, 19.053], [7.918, 8.962, 24.58], [0.916, 8.963, 24.581], [0.931, 0.184, 20.981], [8.164, 9.567, 17.035], [2.666, 6.749, 20.414], [2.668, 7.816, 24.157], [4.42, 8.96, 24.58], [0.919, 3.713, 24.583], [9.43, 8.293, 19.478], [7.919, 1.27, 24.529], [4.458, 9.112, 17.179], [4.418, 1.269, 24.525], [2.669, 4.038, 22.767], [9.668, 1.316, 22.573], [6.169, 7.814, 24.153], [9.668, 7.814, 24.153], [9.566, 2.562, 14.423], [1.045, 3.259, 17.027], [2.369, 7.249, 16.481], [2.526, 0.896, 16.449], [9.792, 2.787, 16.501], [2.838, 2.799, 18.852], [6.357, 7.338, 16.543], [9.681, 5.061, 13.412], [8.879, 10.338, 14.347], [9.541, 7.394, 16.157], [2.799, 5.358, 18.875], [5.84, 2.78, 18.723], [6.74, 8.068, 19.311], [6.201, 0.712, 15.994], [7.741, 8.924, 12.274], [9.8, 9.441, 16.13]]}, "run_times": ["melt and quench of 2 cells with the learned potential PET-MAD, 64 runs (160 atoms): 2,134 to 6,205 s each on 4 vCPUs (AMD EPYC, Intel Xeon).", "r²SCAN relaxation, 126 runs (160 atoms): 122 to 906 s each on 16 vCPUs (AMD EPYC, Intel Xeon).", "HSE06 single point, 4 runs (160 atoms): 405 to 897 s each on 16 vCPUs (AMD EPYC, Intel Xeon)."]}